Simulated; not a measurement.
{"material": "A free film of monoclinic (P2₁/c) ZrO2 with (-111) faces, 6 layers of cations thick, at its crystal's own lattice, with 2 × (H2O taken up) on each face of the cell, doped with 1 × (2 Al for Zr and 1 O vacancy) in the cell", "series": ["A free film of monoclinic (P2₁/c) ZrO2 with (-111) faces, 6 layers of cations thick, at its crystal's own lattice, with both faces ended alike, doped with 1 × (2 Al for Zr and 1 O vacancy) in the cell. What changes is the ending.", "A free film of a compound in the phase monoclinic (P2₁/c) with (-111) faces, 6 layers of cations thick, at its crystal's own lattice, with 2 × (H2O taken up) on each face of the cell, doped with 1 × (2 Al for the host's cation and 1 O vacancy) in the cell. What changes is the compound.", "A free film of monoclinic (P2₁/c) ZrO2 with (-111) faces, 6 layers of cations thick, at its crystal's own lattice, with 2 × (H2O taken up) on each face of the cell, doped with 1 × (a dopant's neutral group) in the cell. What changes is the dopant.", "A free film of ZrO2, 6 layers of cations thick, with 4 in each, at its crystal's own lattice, with 2 × (H2O taken up) on each face of the cell, doped with 1 × (2 Al for Zr and 1 O vacancy) in the cell. What changes is the phase and its face."], "method": "Plane-wave PAW DFT in VASP 6.6.1, with static nuclei and a 600 eV cutoff, on a neutral periodic film of Zr22Al2O51H8 with 14 Å of vacuum and a dipole correction. It was cut from the crystal's r²SCAN+rVV10 structure (indexed on a cell of 5.130, 5.234 and 5.291 Å at 90.0°, 99.1° and 90.0°), with a face of 6.760 × 7.328 Å at 63.6°. Energies are on a 1×2 k-mesh that is shifted off Γ. Levels are on a 2×2 one with Γ, which can miss a band's edge, and so are HSE06's energies, as differences from r²SCAN+rVV10's. One-shot HSE06 is HSE06's energy and levels on r²SCAN+rVV10's orbitals, without self-consistency. There is no vibrational energy, substrate or electrode. The cell has 24 cation sites, 4 in each layer, so the dopants aren't dilute. At each depth the learned potential PET-MAD, with an electrostatic term of ours, searched their sites and surroundings, from the undoped film's r²SCAN+rVV10 structure. The dopants stay in the named layers of cations, or for an anion beside them, and anything that only balances their charge may lie about a layer further. The middle is only 2 layers under a face's, so it isn't the bulk. It is both central layers, which dopants may share, so the sign of the vacuum's step there can depend on which the search took. The faces' water and hydroxyls start as in the undoped film. Their protons may move, and their O may be replaced or taken, but they weren't otherwise searched again. A vacancy is the undoped film's site that ends empty, so one at an adsorbed water's or hydroxyl's place means that this has filled the vacancy in the lattice. r²SCAN+rVV10 relaxed the lowest few, with every atom free and steps from PET-MAD, and the other functionals' values are single points on the lowest that keeps the phase, or failing that the lowest. For the solution energy the undoped film takes up 2 cations of corundum and gives off 2 cations of monoclinic ZrO2. By our own mark, a doped film keeps its phase if the bonds of the half of its cations that lie furthest from the dopants are, as vectors, within 0.16 Å of the undoped film's on average.", "known_errors": ["r²SCAN+rVV10's segregation energies, against 4 estimated from annealed surfaces (Y in ZrO2 and Al2O3, Ca in MgO and Mg in Al2O3): 143% off on average (our mark is 50%), and 3 are too large in size; 4 of 4 have the right sign. This missed our marks. Their trends across dopants, and the solution energies, are unchecked.", "The crystals' ionisation energies in HSE06, one-shot or self-consistent, against 9 from photoemission on oxides and GaN: 7% off on average (our mark is 10%), and 3 are too large in size; the changes between them are 71% off (mark 50%), and 24 of 27 go the right way. This missed our marks.", "A search with twice the effort, from another seed, found a lower form, by over 0.05 eV a cell, in 3 of 35 of the dopants' depths that keep their phase. The largest gain was 1.05 eV a cell, or 70% of their mean solution energy.", "With hydrogen on the faces, the levels depend on which of several nearly tied arrangements is lowest. In 33 of our first 94 watered films with several forms, those within 0.1 eV of each other differed by over 0.5 eV in the vacuum's step, and by up to 1.9 eV, or 30% of an ionisation energy.", "In PBEsol, Quantum ESPRESSO's energies for each area differ from VASP's by 1.1% on average, in 82 of our bare films.", "On average over the 319 of our bare ZrO2 films that had both, one-shot HSE06 differs from self-consistent HSE06 by 0.2% in the energy for each area, +0.05 eV (+0.6%) in the ionisation energy and +0.12 eV (+2.4%) in the gap.", "A dopant's own empty level may be further off. One-shot gaps are wider than self-consistent ones by 10% in TiO2, 32% in CeO2, and within 5% of them in our other compounds that had both.", "A doped film often has several nearly tied forms, and which is lowest can change the vacuum's step by 1 eV, or as much as its whole size."], "doubts": ["Some of these results are doubtful; see the notes after them."], "thickness_at_the_crystal's_density_nm": 1.9, "segregation_energy_eV_per_Al": {"about": "The film's energy with the dopants there, over that with them in its middle.", "in the top layer": {"r²SCAN+rVV10": -1.099, "r²SCAN": -1.046, "PBEsol": -0.96, "LDA": -1.076, "one-shot HSE06": -1.056, "methods_agree_on_the_sign": "yes"}, "in the second layer": {"r²SCAN+rVV10": -0.435, "r²SCAN": -0.373, "PBEsol": -0.408, "LDA": -0.5, "one-shot HSE06": -0.349, "methods_agree_on_the_sign": "yes"}}, "about_the_edges": "Against the vacuum beside each face. The film's own edges are its last filled and first empty levels, wherever in the film they lie.", "the_undoped_film's_own_edges_eV": {"r²SCAN+rVV10": {"top": {"ionisation_energy": 6.61, "electron_affinity": 2.41}, "bottom": {"ionisation_energy": 6.61, "electron_affinity": 2.41}, "gap": 4.2}, "one-shot HSE06": {"top": {"ionisation_energy": 7.34, "electron_affinity": 1.97}, "bottom": {"ionisation_energy": 7.34, "electron_affinity": 1.97}, "gap": 5.37}}, "about_the_sites": "Coordinations are Hoppe's effective ones, with their weighted bond lengths, and charges are Bader's. A vacancy's place is the undoped film's O site that is left over when the others are paired with the doped film's anions. Those often move so that two or more sites share the vacancy, and another of them, a few Å away, could then as well have been given.", "with_the_dopants": {"in the top layer": {"search": "PET-MAD relaxed 1363 starts, of which 0 left the phase, and r²SCAN+rVV10 relaxed 5. Of PET-MAD's starts, 3 came from the forms that like dopants or hosts take. The others ended +0.00, +0.09, +0.21 and +0.26 eV from this one.", "r²SCAN+rVV10_change_in_the_bonds_far_from_them_A": 0.01, "that_change_in_each_layer_from_the_top_A": [0.69, 0.1, 0.02, 0.01, 0.01, 0.01], "solution_energy_eV_per_Al": {"r²SCAN+rVV10": 0.438, "r²SCAN": 0.407, "PBEsol": 0.444, "LDA": 0.459, "one-shot HSE06": 0.363, "methods_agree_on_the_sign": "yes"}, "change_from_the_undoped_film_in_the_top's_vacuum_over_the_bottom's_eV": {"r²SCAN+rVV10": -0.73, "r²SCAN": -0.73, "PBEsol": -0.7, "LDA": -0.71}, "the_film's_own_edges_eV": {"r²SCAN+rVV10": {"top": {"ionisation_energy": 5.88, "electron_affinity": 1.67}, "bottom": {"ionisation_energy": 6.61, "electron_affinity": 2.4}, "gap": 4.21}, "one-shot HSE06": {"top": {"ionisation_energy": 6.61, "electron_affinity": 1.23}, "bottom": {"ionisation_energy": 7.34, "electron_affinity": 1.96}, "gap": 5.38}}, "r²SCAN+rVV10_sites": [{"what": "Al", "depth_under_the_top_layer_A": 0.17, "coordination": 5.0, "bond_A": 1.869, "bader_charge_e": 2.5}, {"what": "Al", "depth_under_the_top_layer_A": 0.03, "distances_to_those_before_A": [2.6], "coordination": 4.0, "bond_A": 1.767, "bader_charge_e": 2.48}, {"what": "O vacancy", "depth_under_the_top_layer_A": -2.18, "distances_to_those_before_A": [2.35, 3.37]}]}, "in the second layer": {"search": "PET-MAD relaxed 1422 starts, of which 0 left the phase, and r²SCAN+rVV10 relaxed 3. Of PET-MAD's starts, 2 came from the forms that like dopants or hosts take. The others ended +0.03 and +0.05 eV from this one.", "r²SCAN+rVV10_change_in_the_bonds_far_from_them_A": 0.08, "that_change_in_each_layer_from_the_top_A": [0.55, 0.64, 0.27, 0.13, 0.07, 0.05], "solution_energy_eV_per_Al": {"r²SCAN+rVV10": 1.102, "r²SCAN": 1.081, "PBEsol": 0.996, "LDA": 1.035, "one-shot HSE06": 1.069, "methods_agree_on_the_sign": "yes"}, "change_from_the_undoped_film_in_the_top's_vacuum_over_the_bottom's_eV": {"r²SCAN+rVV10": -0.32, "r²SCAN": -0.33, "PBEsol": -0.31, "LDA": -0.31}, "the_film's_own_edges_eV": {"r²SCAN+rVV10": {"top": {"ionisation_energy": 6.15, "electron_affinity": 1.99}, "bottom": {"ionisation_energy": 6.47, "electron_affinity": 2.32}, "gap": 4.15}, "one-shot HSE06": {"top": {"ionisation_energy": 6.92, "electron_affinity": 1.52}, "bottom": {"ionisation_energy": 7.24, "electron_affinity": 1.84}, "gap": 5.4}}, "r²SCAN+rVV10_sites": [{"what": "Al", "depth_under_the_top_layer_A": 3.06, "coordination": 5.0, "bond_A": 1.867, "bader_charge_e": 2.52}, {"what": "Al", "depth_under_the_top_layer_A": 2.86, "distances_to_those_before_A": [3.26], "coordination": 5.8, "bond_A": 1.916, "bader_charge_e": 2.52}, {"what": "O vacancy", "depth_under_the_top_layer_A": 2.07, "distances_to_those_before_A": [2.42, 2.38]}]}, "in the middle": {"search": "PET-MAD relaxed 874 starts, of which 9 left the phase, and r²SCAN+rVV10 relaxed 1. Of PET-MAD's starts, 6 came from the forms that like dopants or hosts take.", "r²SCAN+rVV10_change_in_the_bonds_far_from_them_A": 0.07, "that_change_in_each_layer_from_the_top_A": [0.04, 0.06, 0.14, 0.62, 0.21, 0.1], "solution_energy_eV_per_Al": {"r²SCAN+rVV10": 1.537, "r²SCAN": 1.454, "PBEsol": 1.404, "LDA": 1.535, "one-shot HSE06": 1.418, "methods_agree_on_the_sign": "yes"}, "change_from_the_undoped_film_in_the_top's_vacuum_over_the_bottom's_eV": {"r²SCAN+rVV10": -0.01, "r²SCAN": -0.01, "PBEsol": -0.01, "LDA": 0.0}, "the_film's_own_edges_eV": {"r²SCAN+rVV10": {"top": {"ionisation_energy": 6.5, "electron_affinity": 2.24}, "bottom": {"ionisation_energy": 6.5, "electron_affinity": 2.25}, "gap": 4.25}, "one-shot HSE06": {"top": {"ionisation_energy": 7.25, "electron_affinity": 1.8}, "bottom": {"ionisation_energy": 7.26, "electron_affinity": 1.8}, "gap": 5.46}}, "r²SCAN+rVV10_sites": [{"what": "Al", "depth_under_the_top_layer_A": 9.74, "coordination": 4.9, "bond_A": 1.864, "bader_charge_e": 2.5}, {"what": "Al", "depth_under_the_top_layer_A": 9.51, "distances_to_those_before_A": [3.27], "coordination": 4.4, "bond_A": 1.852, "bader_charge_e": 2.5}, {"what": "O vacancy", "depth_under_the_top_layer_A": 9.61, "distances_to_those_before_A": [2.61, 2.2]}]}}, "r²SCAN+rVV10_structure_with_the_dopants_in_the_top_layer": {"cell_A": [[6.76, 0.0, 0.0], [3.255, 6.566, 0.0], [0.0, 0.0, 34.6]], "fractional_positions": {"H": "0.5116 0.8606 0.7973; 0.6903 0.4276 0.7880; 0.8020 0.0525 0.7800; 0.4231 0.4252 0.7638; 0.0051 0.5329 0.2257; 0.4752 0.1965 0.2084; 0.7265 0.0432 0.2064; 0.1672 0.1412 0.2027", "O": "0.5001 0.8036 0.7729; 0.6776 0.3250 0.7722; 0.8804 0.9157 0.7692; 0.2695 0.5051 0.7541; 0.1069 0.1390 0.7390; 0.8842 0.5187 0.7289; 0.4860 0.1510 0.7155; 0.0265 0.7737 0.7025; 0.4431 0.7744 0.7010; 0.7873 0.2475 0.6813; 0.1556 0.3591 0.6709; 0.7001 0.8751 0.6611; 0.3907 0.5244 0.6465; 0.1207 0.9050 0.6365; 0.8030 0.5466 0.6235; 0.3540 0.0803 0.6190; 0.7234 0.1876 0.6088; 0.0926 0.6121 0.5867; 0.4564 0.7278 0.5767; 0.0137 0.2503 0.5713; 0.6958 0.8983 0.5573; 0.4201 0.2748 0.5471; 0.1015 0.9218 0.5325; 0.6624 0.4429 0.5268; 0.0216 0.5630 0.5155; 0.3985 0.9774 0.4965; 0.7572 0.0969 0.4853; 0.3188 0.6183 0.4795; 0.9999 0.2660 0.4653; 0.7233 0.6425 0.4547; 0.4057 0.2899 0.4402; 0.9655 0.8122 0.4353; 0.3246 0.9313 0.4248; 0.7013 0.3475 0.4040; 0.0603 0.4663 0.3934; 0.6207 0.9867 0.3883; 0.3044 0.6333 0.3729; 0.0276 0.0108 0.3645; 0.7074 0.6598 0.3485; 0.2662 0.1825 0.3435; 0.6377 0.2861 0.3320; 0.0007 0.7193 0.3131; 0.3628 0.8414 0.3036; 0.9218 0.3627 0.2958; 0.6002 0.0012 0.2766; 0.3295 0.3847 0.2752; 0.0207 0.0191 0.2586; 0.5602 0.5595 0.2544; 0.9472 0.6661 0.2380; 0.2334 0.2068 0.2186; 0.6288 0.1868 0.2094", "Zr": "0.2069 0.8244 0.7417; 0.7060 0.8352 0.7237; 0.5144 0.2152 0.6556; 0.0372 0.6655 0.6450; 0.4717 0.7633 0.6401; 0.9970 0.2146 0.6333; 0.8168 0.5875 0.5613; 0.3407 0.0359 0.5544; 0.7749 0.1371 0.5502; 0.3012 0.5845 0.5415; 0.1183 0.9565 0.4704; 0.6448 0.4028 0.4622; 0.0797 0.5046 0.4575; 0.6036 0.9527 0.4505; 0.4238 0.3244 0.3778; 0.9466 0.7724 0.3714; 0.3810 0.8760 0.3667; 0.9079 0.3202 0.3581; 0.7162 0.6976 0.2867; 0.2417 0.1459 0.2781; 0.6865 0.2483 0.2730; 0.2094 0.6958 0.2701", "Al": "0.8245 0.3086 0.7288; 0.1942 0.3371 0.7247"}}, "notes_on_the_results": {"doubts": ["With the host's own atoms put back, the film with the dopants in the top layer relaxes in PET-MAD to 0.59 eV over the undoped film, so its values probably include a lasting rearrangement of the host or its protons."]}, "run_times": ["a crystal's r²SCAN+rVV10 relaxation in VASP, with steps from PET-MAD (12 atoms): 274 s on 16 vCPUs (AMD EPYC).", "a search of the faces with the learned potential PET-MAD, 4 runs (72 to 84 atoms): 107 to 544 s each on 16 vCPUs (AMD EPYC, Intel Xeon).", "a film's r²SCAN+rVV10 relaxation in VASP, with steps from PET-MAD, 16 runs (72 to 84 atoms): 659 to 4,567 s each on 16 vCPUs (AMD EPYC, Intel Xeon).", "a search of the dopants' sites with the learned potential PET-MAD, 16 runs (83 atoms): 357 to 819 s each on 32 vCPUs (AMD EPYC, Intel Xeon).", "a search of the dopants' sites with the learned potential PET-MAD, 3 runs (83 atoms): 130 to 160 s each on 8 vCPUs (AMD EPYC).", "a film's single points in VASP, in r²SCAN+rVV10, r²SCAN, PBEsol and the LDA, with Bader's charges by critic2, 4 runs (83 to 84 atoms): 1,560 to 2,672 s each on 16 vCPUs (AMD EPYC, Intel Xeon).", "a film's one-shot HSE06 single point in VASP, after one in r²SCAN+rVV10, 4 runs (83 to 84 atoms): 1,437 to 2,424 s each on 32 vCPUs (AMD EPYC, Intel Xeon).", "a crystal's single points in VASP, in r²SCAN+rVV10, r²SCAN, PBEsol and the LDA, with Bader's charges by critic2, 2 runs (10 to 12 atoms): 253 to 283 s each on 8 vCPUs (AMD EPYC).", "a crystal's one-shot HSE06 single point in VASP, after one in r²SCAN+rVV10, 3 runs (10 to 12 atoms): 153 to 276 s each on 8 vCPUs (AMD EPYC).", "a crystal's r²SCAN+rVV10 relaxation in VASP, with steps from PET-MAD (10 atoms): 385 s on 8 vCPUs (AMD EPYC).", "a crystal's single points in VASP, in r²SCAN+rVV10, r²SCAN, PBEsol and the LDA, with Bader's charges by critic2 (12 atoms): 179 s on 16 vCPUs (AMD EPYC)."]}